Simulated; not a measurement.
{"formula": "InBr", "space_group": "Cmcm", "property": "relaxed structure and ground state", "method": {"name": "vdW-DF2", "program": "VASP 6.6.1", "in_general": "The crystal is relaxed with density functional theory in VASP, a plane-wave PAW code, using vdW-DF2, a nonlocal van der Waals functional, with spin. DFT starts from a learned potential's guess (PET-MAD or PET-OMat) where that lies near the starting structure, and from the starting structure too where the guess goes far. A few collinear magnetic orders are tried wherever a moment survives, and the relaxation keeps the starting symmetry unless such an order lowers it. All this is at 0 K, for perfectly ordered crystals, without zero-point energy, spin–orbit coupling or a Hubbard U. VASP gives the energies, forces and stresses, and our own optimiser moves the atoms and the cell, with the stress corrected for the finite cutoff."}, "values": {"volume_Å3_per_atom": 38.27, "density_g_per_cm3": 4.22, "formation_energy_eV_per_atom": -0.914, "band_gap_eV": 1.78, "least_direct_gap_eV": 1.78, "magnetic_order": "none"}, "structure": {"cell": {"a": 4.684, "b": 13.255, "c": 4.931}, "sites": [["In", "4c", 0, 0.1177, 0.25], ["Br", "4c", 0, 0.3556, 0.25]], "relaxed_in": "vdW-DF2", "starting_structure": "a measured one from the Crystallography Open Database", "before_relaxation": {"space_group": "Cmcm", "cell": {"a": 4.46, "b": 12.39, "c": 4.73}, "sites": [["In", "4c", 0, 0.114, 0.25], ["Br", "4c", 0, 0.34, 0.25]]}}, "measured": ["Measured at an unlisted temperature: a = 4.460 Å, b = 12.390 Å and c = 4.730 Å (Wyckoff, Crystal Structures, volume 1, 1963; COD 9008982). The relaxed volume is 17.1% larger. In the measured cell, the relaxed fractional coordinates put every atom within 0.20 Å of its measured place. One In atom's nearest neighbours in the measured crystal include Br at 2.80 Å, and in the relaxed one those two lie 3.15 Å apart."], "notes_on_the_results": {"notes": ["Relaxed InBr: space group Cmcm, 4 atoms in the primitive cell, 38.27 Å³ per atom, 4.22 g/cm³", "Neighbours: In has 5 Br (1 at 3.15 and 4 at 3.42 Å). Br has 5 In (1 at 3.15 and 4 at 3.42 Å). The shortest In–In distance is 3.98 Å.", "The strongest bonds, judged by their lengths, form layers, and the shortest contact between those is In–In at 3.98 Å.", "Formation energy: −0.914 eV per atom, from tetragonal In (space group I4/mmm) and solid Br₂ (space group Cmce).", "Magnetism: no moments survive from a start with parallel spins.", "Band gap (vdW-DF2): 1.78 eV, direct, at a point near k = (0, 1, 0.41). Here k is in the reciprocal axes of the conventional cell."]}, "run_times": {"this_calculation": ["VASP, vdW-DF2 single point (4 atoms, 36 k-points, spin-polarised, light settings): 33 s on 16 vCPUs (AMD EPYC).", "The learned potential PET-OMat, finite-difference Hessian to precondition DFT's relaxation, 2 runs (4 atoms): 9 s each on 4 vCPUs (Intel Xeon).", "VASP, vdW-DF2 relaxation, 2 runs (4 atoms): 2.0 min (36 k-points, 6 steps) and 2.8 min (144 k-points, 4 steps) on 16 vCPUs (AMD EPYC).", "VASP, vdW-DF2 single point with band energies (4 atoms, 75 k-points, bands at 131 k-points): 66 s on 16 vCPUs (AMD EPYC).", "Together these used 1.7 vCPU-hours."]}}